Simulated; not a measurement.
{"material": "HfO2, as a (111) film at +1% biaxial strain", "wanted": "its permittivity, stiffness and piezoelectric constants", "series": ["Fluorite oxides, in a cell of 32 formula units, as a (111) film at +1% strain: the host changes", "HfO2, in a cell of 32 formula units, as a film at +1% strain: the film's plane changes", "HfO2, in a cell of 32 formula units, as a (111) film: the strain changes"], "method": "Plane-wave PAW DFT in our DFT code, at 0 K, in a neutral periodic cell of 32 formula units, Hf32O64, with a smooth cutoff centred at 570 eV (510 in HSE06). Structures were searched with the learned potential PET-MAD, and relaxed on the forces of r²SCAN+rVV10. The film is a bulk cell with no surfaces, whose plane is held at this strain from the same composition's stress-free polar phase (positive is tensile). It can stretch and shear out of that plane. The other phases are clamped to that plane, each in the lowest of the orientations that fit it best. One that wasn't found may last in an orientation that fits less well. Values in r²SCAN, PBEsol and LDA are each relaxed again in that functional, on its own lattice. Gaps are between the last filled and the first empty level on four k-points that include Γ, after a search for lower electronic states, and HSE06's are on the r²SCAN+rVV10 structures. Optical permittivities and Born charges are by perturbation theory, on k-points that our DFT code refines. The ions' harmonic response, the stiffness and the Berry phases are by finite differences on the k-point (¼, ¼, ¼).", "definitions": "Permittivities are relative and at fixed strain, stiffnesses are at fixed field, and piezoelectric constants are the proper ones. All are those of one domain, with no part from moving walls, hopping defects or a change of phase. Axes 1, 2 and 3 are x, y and z, which lie along or near each cell's a, b and c. In the polar phase a is the long axis, and c points along the polarisation as counted from the fluorite structure. The tetragonal phase has a cell like the fluorite's, and its fourfold axis is that of its largest shift, which is usually a. d33f is along the normal of the film, with the plane across it clamped. A mean is a third of the trace. Stiffnesses are the slopes of the stress in the strained state, and C13 is that of σ3. The effective polar frequency is that at which one vibration with all the Born charges' strength would give the ions' part of the permittivity. The shifts are means along axis 3, for a field or a strain along it, and linearity is tested only there. Coordinations are Hoppe's effective ones.", "known_errors": ["Mean errors of r²SCAN+rVV10 against measurements at room temperature, with marks that were set beforehand: monoclinic and polar fluorites' static permittivity, 17% on 4 values (mark 25%); bulk yttria-stabilised zirconia's static permittivity, 21% on 4 values (mark 20%) and 44% on 1 change with doping, which misses; doped tetragonal and cubic films' static permittivity, 41% on 6 values (mark 25%), which misses; yttria-stabilised zirconia's optical permittivity, 9% on 1 value (mark 10%).", "For HfO2 and its alloys alone, the sizes were off by these amounts: static permittivity −31 to +145% (8 values).", "For ZrO2 and its alloys alone, the sizes were off by these amounts: static permittivity −11 to +27% (6 values); optical permittivity +9% (1 value).", "Laboratories differ by up to about half on these permittivities. Stiffnesses, piezoelectric constants, strained films and uncompensated vacancies weren't checked against measurements.", "Against denser k-meshes, in one or two doped cells, the semilocal permittivities, stiffnesses and e33 moved by 0.2% at most, and the shears' e by under 2%, but the one k-point splits tetragonal HfO2's two equal principal values by up to 6%.", "In 16 polar cells VASP, along our DFT code's patterns of shifts, differed on average by 2.9% in the ions' part of ε33, 3.7% in e33 and 0.6% in C33.", "In 3 doped hafnias, the standard deviation between two or three quasi-random arrangements was 0 to 2% in the monoclinic phase's mean static permittivity, 1 to 5% in the polar one's, 18 to 39% in the tetragonal one's and 7 to 43% in e33.", "In 5 doped zirconias, the standard deviation between two or three quasi-random arrangements was 0 to 1% in the monoclinic phase's mean static permittivity, 1 to 10% in the polar one's, 2 to 7% in the tetragonal one's and 3 to 32% in e33."], "doubts": ["Some of these results are doubtful; see the notes after them."], "phases": {"polar orthorhombic (Pca2₁)": {"mean_static_permittivity": {"r²SCAN+rVV10": 21.8, "r²SCAN": 22.6, "PBEsol": 23.3, "LDA": 21.9}, "static_permittivity_normal_to_the_film": {"r²SCAN+rVV10": 21.1, "r²SCAN": 21.8, "PBEsol": 22.4, "LDA": 21.3}, "static_permittivity_11_22_33": {"r²SCAN+rVV10": [19.3, 23.9, 22.3], "r²SCAN": [19.8, 25.0, 23.2], "PBEsol": [20.6, 25.9, 23.3], "LDA": [19.6, 24.5, 21.7]}, "mean_optical_permittivity": {"r²SCAN+rVV10": 4.73, "r²SCAN": 4.7, "PBEsol": 5.13, "LDA": 5.15}, "e33_C_per_m2": {"r²SCAN+rVV10": -1.34, "r²SCAN": -1.27, "PBEsol": -1.28, "LDA": -1.37}, "e31_C_per_m2": {"r²SCAN+rVV10": -1.89, "r²SCAN": -2.24, "PBEsol": -1.85, "LDA": -1.49}, "e32_C_per_m2": {"r²SCAN+rVV10": -1.49, "r²SCAN": -1.53, "PBEsol": -1.45, "LDA": -1.38}, "e15_C_per_m2": {"r²SCAN+rVV10": -0.31, "r²SCAN": -0.39, "PBEsol": -0.3, "LDA": -0.22}, "e24_C_per_m2": {"r²SCAN+rVV10": 0.63, "r²SCAN": 0.61, "PBEsol": 0.68, "LDA": 0.71}, "d33f_pm_per_V": {"r²SCAN+rVV10": -1.46, "r²SCAN": -1.68, "PBEsol": -1.37, "LDA": -1.07}, "C11_C22_C33_GPa": {"r²SCAN+rVV10": [379, 411, 403], "r²SCAN": [350, 408, 403], "PBEsol": [363, 392, 385], "LDA": [406, 412, 400]}, "C23_C13_C12_GPa": {"r²SCAN+rVV10": [128, 105, 141], "r²SCAN": [126, 95, 128], "PBEsol": [125, 105, 137], "LDA": [134, 123, 157]}, "C44_C55_C66_GPa": {"r²SCAN+rVV10": [96, 92, 135], "r²SCAN": [94, 85, 129], "PBEsol": [89, 85, 127], "LDA": [94, 95, 138]}, "gap_eV": {"r²SCAN+rVV10": 4.94, "r²SCAN": 4.95, "PBEsol": 4.35, "LDA": 4.33, "HSE06": 6.11}, "lattice_constants_A": {"r²SCAN+rVV10": [5.256, 5.039, 5.06], "r²SCAN": [5.272, 5.05, 5.075], "PBEsol": [5.253, 5.038, 5.057], "LDA": [5.206, 4.997, 5.013]}, "what_explains_them_in_r²SCAN+rVV10": {"angles_deg": [90.7, 90.7, 90.6], "volume_per_cation_site_A3": 33.49, "density_g_per_cm3": 10.436, "by_element": {"Hf": {"coordination": 6.8, "bond_A": 2.138, "bader_charge_e": 2.73, "mean_born_charge_e": 5.2, "shift_against_O_pm_per_MV_per_cm": 0.71, "shift_against_O_pm_per_percent_of_strain": -1.0}, "O": {"coordination": 3.4, "bond_A": 2.137, "bader_charge_e": -1.37, "mean_born_charge_e": -2.6}}, "mean_stress_in_the_plane_GPa": 3.9, "anions'_mean_polar_shift_A": 0.278, "effective_polar_frequency_per_cm": 302, "ions'_part_of_the_permittivity_33": {"linear": 17.6, "between fields of ±1 MV/cm": 17.6}, "with_the_ions_clamped": {"e33_C_per_m2": 0.62, "C33_GPa": 445}, "ions'_part_of_e33_C_per_m2": {"linear": -1.96, "between strains of ±0.5%": -1.96}}, "second_code": {"method": "VASP 6.6.1, in r²SCAN+rVV10 at 600 eV on a shifted 2×2×2 k-mesh, from its own forces, stresses and Berry phases at our DFT code's structure, with the ions free only along our DFT code's patterns of shifts", "ions'_part_of_the_permittivity_33": {"our DFT code": 17.63, "VASP": 17.08}, "e33_C_per_m2": {"our DFT code": -1.34, "VASP": -1.36}, "C33_GPa": {"our DFT code": 403, "VASP": 406}}}, "tetragonal (P4₂/nmc)": {"orientation": "It has its fourfold axis at about 55° to the film's normal.", "mean_static_permittivity": {"r²SCAN+rVV10": 115.2, "PBEsol": 120.6, "LDA": 64.6}, "static_permittivity_normal_to_the_film": {"r²SCAN+rVV10": 52.7, "PBEsol": 55.5, "LDA": 44.7}, "static_permittivity's_principal_values": {"r²SCAN+rVV10": [16.6, 75.6, 253.5], "PBEsol": [17.6, 80.0, 264.3], "LDA": [17.7, 63.9, 112.1]}, "mean_optical_permittivity": {"r²SCAN+rVV10": 4.75, "r²SCAN": 4.72, "PBEsol": 5.16, "LDA": 5.2}, "gap_eV": {"r²SCAN+rVV10": 5.22, "r²SCAN": 5.27, "PBEsol": 4.59, "LDA": 4.54, "HSE06": 6.37}, "lattice_constants_A": {"r²SCAN+rVV10": [5.196, 5.058, 5.059], "r²SCAN": [5.217, 5.07, 5.071], "PBEsol": [5.188, 5.057, 5.058], "LDA": [5.129, 5.016, 5.018]}, "share_of_Hf_and_Zr_with_eight_bonds_of_those_that_vacancies_allow": {"r²SCAN+rVV10": 1.0, "r²SCAN": 1.0, "PBEsol": 1.0, "LDA": 1.0}, "no_value": {"r²SCAN": "It has a vibration that is unstable or too flat to judge, so nothing is given in which the ions move."}, "what_explains_them_in_r²SCAN+rVV10": {"angles_deg": [90.5, 91.4, 91.1], "volume_per_cation_site_A3": 33.22, "density_g_per_cm3": 10.521, "by_element": {"Hf": {"coordination": 6.5, "bond_A": 2.137, "bader_charge_e": 2.74, "mean_born_charge_e": 5.26, "shift_against_O_pm_per_MV_per_cm": 6.13}, "O": {"coordination": 3.2, "bond_A": 2.137, "bader_charge_e": -1.37, "mean_born_charge_e": -2.63}}, "mean_stress_in_the_plane_GPa": 2.0, "anions'_mean_tetragonal_shift_along_a_b_c_A": [0.28, 0.0, 0.0], "effective_polar_frequency_per_cm": 119, "ions'_part_of_the_permittivity_33": {"linear": 163.1, "between fields of ±1 MV/cm": 147.4}}}, "monoclinic (P2₁/c)": {"orientation": "It has its long axis (when stress-free) at about 55° to the film's normal, its twofold axis at about 55° to the film's normal and the normal within its obtuse angle.", "mean_static_permittivity": {"r²SCAN+rVV10": 18.3, "r²SCAN": 18.6, "PBEsol": 19.2, "LDA": 18.4}, "static_permittivity_normal_to_the_film": {"r²SCAN+rVV10": 19.7, "r²SCAN": 20.0, "PBEsol": 20.5, "LDA": 19.5}, "static_permittivity's_principal_values": {"r²SCAN+rVV10": [15.8, 19.0, 20.2], "r²SCAN": [15.7, 19.5, 20.5], "PBEsol": [16.2, 20.1, 21.2], "LDA": [15.8, 19.1, 20.3]}, "mean_optical_permittivity": {"r²SCAN+rVV10": 4.74, "r²SCAN": 4.71, "PBEsol": 5.14, "LDA": 5.17}, "gap_eV": {"r²SCAN+rVV10": 4.81, "r²SCAN": 4.81, "PBEsol": 4.18, "LDA": 4.16, "HSE06": 5.94}, "lattice_constants_A": {"r²SCAN+rVV10": [5.065, 5.279, 4.909], "r²SCAN": [5.085, 5.29, 4.923], "PBEsol": [5.063, 5.281, 4.904], "LDA": [5.013, 5.241, 4.862]}, "what_explains_them_in_r²SCAN+rVV10": {"angles_deg": [89.6, 94.7, 90.1], "volume_per_cation_site_A3": 32.7, "density_g_per_cm3": 10.689, "by_element": {"Hf": {"coordination": 6.7, "bond_A": 2.119, "bader_charge_e": 2.72, "mean_born_charge_e": 5.16, "shift_against_O_pm_per_MV_per_cm": 0.5}, "O": {"coordination": 3.4, "bond_A": 2.116, "bader_charge_e": -1.36, "mean_born_charge_e": -2.58}}, "mean_stress_in_the_plane_GPa": -5.9, "effective_polar_frequency_per_cm": 343, "ions'_part_of_the_permittivity_33": {"linear": 14.4, "between fields of ±1 MV/cm": 14.4}}}}, "changes": {"from": "HfO2, as a (111) film at 0% biaxial strain", "the polar phase's static permittivity normal to the film": {"r²SCAN+rVV10": 0.1, "r²SCAN": 0.1, "PBEsol": 0.1, "LDA": 0.1, "methods_agree_on_the_sign": "too close to tell"}, "the polar phase's e33, in C/m²": {"r²SCAN+rVV10": 0.06, "r²SCAN": 0.01, "PBEsol": 0.06, "LDA": 0.1, "methods_agree_on_the_sign": "too close to tell"}, "the polar phase's d33 with its plane clamped, in pm/V": {"r²SCAN+rVV10": 0.32, "r²SCAN": 0.3, "PBEsol": 0.37, "LDA": 0.38, "methods_agree_on_the_sign": "yes"}, "the tetragonal phase's static permittivity normal to the film, with its fourfold axis at about 55° to the film's normal": {"r²SCAN+rVV10": -46.4, "PBEsol": -47.6, "LDA": -17.8, "methods_agree_on_the_sign": "yes"}}, "r²SCAN+rVV10_structure_of_the_polar_phase": {"cell_A": [[10.511, -0.061, -0.068], [-0.055, 10.077, -0.068], [-0.055, -0.061, 10.119]], "fractional_positions": {"Hf": "0.9836 0.9906 0.0003; 0.9836 0.9906 0.5003; 0.0159 0.7586 0.7493; 0.0159 0.7586 0.2493; 0.9836 0.4906 0.0003; 0.9836 0.4906 0.5003; 0.0159 0.2586 0.7493; 0.0159 0.2586 0.2493; 0.7665 0.9924 0.7504; 0.7665 0.9924 0.2504; 0.7339 0.7583 0.0002; 0.7339 0.7583 0.5002; 0.7665 0.4924 0.7504; 0.7665 0.4924 0.2504; 0.7339 0.2583 0.0002; 0.7339 0.2583 0.5002; 0.4836 0.9906 0.0003; 0.4836 0.9906 0.5003; 0.5159 0.7586 0.7493; 0.5159 0.7586 0.2493; 0.4836 0.4906 0.0003; 0.4836 0.4906 0.5003; 0.5159 0.2586 0.7493; 0.5159 0.2586 0.2493; 0.2665 0.9924 0.7504; 0.2665 0.9924 0.2504; 0.2339 0.7583 0.0002; 0.2339 0.7583 0.5002; 0.2665 0.4924 0.7504; 0.2665 0.4924 0.2504; 0.2339 0.2583 0.0002; 0.2339 0.2583 0.5002", "O": "0.8652 0.8560 0.8747; 0.8839 0.8564 0.6252; 0.8652 0.8560 0.3747; 0.8839 0.8564 0.1252; 0.9342 0.5908 0.8209; 0.8168 0.5904 0.5700; 0.9342 0.5908 0.3209; 0.8168 0.5904 0.0700; 0.8652 0.3560 0.8747; 0.8839 0.3564 0.6252; 0.8652 0.3560 0.3747; 0.8839 0.3564 0.1252; 0.9342 0.0908 0.8209; 0.8168 0.0904 0.5700; 0.9342 0.0908 0.3209; 0.8168 0.0904 0.0700; 0.6158 0.8947 0.8754; 0.6337 0.8948 0.6250; 0.6158 0.8947 0.3754; 0.6337 0.8948 0.1250; 0.6834 0.6603 0.8192; 0.5670 0.6604 0.5698; 0.6834 0.6603 0.3192; 0.5670 0.6604 0.0698; 0.6158 0.3947 0.8754; 0.6337 0.3948 0.6250; 0.6158 0.3947 0.3754; 0.6337 0.3948 0.1250; 0.6834 0.1603 0.8192; 0.5670 0.1604 0.5698; 0.6834 0.1603 0.3192; 0.5670 0.1604 0.0698; 0.3652 0.8560 0.8747; 0.3839 0.8564 0.6252; 0.3652 0.8560 0.3747; 0.3839 0.8564 0.1252; 0.4342 0.5908 0.8209; 0.3167 0.5904 0.5700; 0.4342 0.5908 0.3209; 0.3168 0.5904 0.0700; 0.3652 0.3560 0.8747; 0.3839 0.3564 0.6252; 0.3652 0.3560 0.3747; 0.3839 0.3564 0.1252; 0.4342 0.0908 0.8209; 0.3168 0.0904 0.5700; 0.4342 0.0908 0.3209; 0.3168 0.0904 0.0700; 0.1158 0.8947 0.8754; 0.1337 0.8948 0.6250; 0.1158 0.8947 0.3754; 0.1337 0.8948 0.1250; 0.1834 0.6603 0.8192; 0.0670 0.6604 0.5698; 0.1834 0.6603 0.3192; 0.0670 0.6604 0.0698; 0.1158 0.3947 0.8754; 0.1337 0.3948 0.6250; 0.1158 0.3947 0.3754; 0.1337 0.3948 0.1250; 0.1834 0.1603 0.8192; 0.0670 0.1604 0.5698; 0.1834 0.1603 0.3192; 0.0670 0.1604 0.0698"}}, "notes_on_the_results": {"doubts": ["The methods disagree widely on the tetragonal phase's mean static permittivity: from 64.6 to 120.6."]}, "run_times": ["one phase's search with PET-MAD, and its r²SCAN+rVV10 relaxations in our DFT code, 3 runs (96 atoms): 83 to 106 s each on 4 vCPUs (AMD EPYC).", "one phase's r²SCAN+rVV10 relaxations in our DFT code as a clamped film, with starts and steps from PET-MAD, 3 runs (96 atoms): 85 to 270 s each on 4 vCPUs (AMD EPYC).", "r²SCAN+rVV10 relaxations and responses to fields and strains, for 3 phases, in our DFT code (96 atoms): 5,728 s on 8 vCPUs (AMD EPYC).", "the phases relaxed again in r²SCAN, in our DFT code, with steps from PET-MAD (96 atoms): 287 s on 4 vCPUs (AMD EPYC).", "r²SCAN relaxations and responses to fields and strains, for 3 phases, in our DFT code (96 atoms): 3,474 s on 8 vCPUs (AMD EPYC).", "the phases relaxed again in PBEsol, in our DFT code, with steps from PET-MAD (96 atoms): 176 s on 4 vCPUs (AMD EPYC).", "PBEsol relaxations and responses to fields and strains, for 3 phases, in our DFT code (96 atoms): 2,847 s on 8 vCPUs (AMD EPYC).", "the phases relaxed again in LDA, in our DFT code, with steps from PET-MAD (96 atoms): 208 s on 4 vCPUs (AMD EPYC).", "LDA relaxations and responses to fields and strains, for 3 phases, in our DFT code (96 atoms): 3,001 s on 8 vCPUs (AMD EPYC).", "HSE06 single points in our DFT code, with a search for lower electronic states (96 atoms): 33 s on one H200."]}